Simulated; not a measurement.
{"formula": "FeIr2Zn", "space_group": "C2/m", "property": "magnetocrystalline anisotropy and orbital moments", "method": {"name": "r²SCAN with spin–orbit coupling, in the projected form, by second variation, summed by tetrahedra", "program": "dft", "known_error": "On 20 ferromagnetic metals in our tests, given their measured structures and orders, it had the measured easy direction for 16 and the anisotropy constant within a factor of two for 10, but another order can reverse its sign. r²SCAN has no unique form for spins that can tilt. On 60 random magnets with small cells, in the DFT code but with smearing, older PAW data and coarser k-meshes, the spin–orbit part in its multicollinear form, which we trust less, differed from the projected form's by a median of 21%, and had the other sign for 6. In the projected form, second variation came within 10% of self-consistent runs for 56 of the 58 of those that had both."}, "notes": ["The anisotropy field is 2K/M, the magnetic hardness is √(K/μ₀M²), and the bound on the energy product is for a coercivity as large as that field.", "With so heavy an element, second variation can be a third off a self-consistent result.", "The anisotropy is for 0 K, and includes the dipolar energy. We haven't tested the orbital moments against measurements.", "The remaining notes are on the crystal's structure and ground state.", "r²SCAN puts the magnetic metals Cr, Fe and Co too low in energy beside many of their compounds, so one that has been made can seem unstable, most of all where that element is among its competing phases.", "r²SCAN can give a metal moments that are too large, or that the real one lacks, and can choose the wrong order."], "structure": {"cell": {"a": 8.518, "b": 2.751, "c": 4.757, "beta": 100.96}, "sites": [["Fe", "2a", 0, 0, 0], ["Ir", "4i", 0.2533, 0, 0.7541], ["Zn", "2d", 0, 0.5, 0.5]], "relaxed_in": "r²SCAN", "starting_structure": "a calculated one from the Alexandria database"}, "values": {"anisotropy_constant_MJ_per_m3": 5.1, "anisotropy_energy_meV_per_magnetic_atom": 1.7, "easy_axis": "[1 0 0.53]", "hard_axis": "[−0.06 0 1]", "direction_is_clear_of_the_k_point_error": true, "anisotropy_field_T": 16, "magnetic_hardness_parameter": 3.11, "bound_on_the_energy_product_kJ_per_m3": 132, "spin_magnetisation_T": 0.81, "orbital_moments_μB": {"spins along [1 0 0.53]": {"Fe": 0.088, "Ir": 0.02}, "spins along b": {"Fe": 0.095, "Ir": 0.048}}}, "ground_state": {"method": "r²SCAN", "program": "dft", "energy_above_hull_meV_per_atom": 87, "magnetic_order": "ferromagnetic"}, "notes_on_the_results": {"notes": ["Spin–orbit coupling is added to the collinear state by second variation. In r²SCAN the spin moments within atomic spheres are Fe 3.22, Ir 0.34 μB. The magnetic atoms are taken to be those of Fe.", "The easiest direction is [1 0 0.53]. Spins along b cost 1.74 meV per magnetic atom more, and along [−0.06 0 1], the hardest, 4.34. The barrier between the first two is K = 5.10 MJ/m³, to within about 0.23 from the k-points and how they are summed.", "In meV per magnetic atom, the energy along b less that along [1 0 0.53] is made of +1.81 from spin–orbit coupling in second variation with smearing, −0.03 from removing the smearing and −0.04 from the dipolar fields between the atoms (without a sample's shape). Half the change in each element's spin–orbit energy is Fe −0.61, Ir +2.58, Zn −0.02. That splits what two elements cause together equally between them, and would add up to the first part if second order were exact.", "Orbital moments are means over a site's atoms, projected on orthogonalised (Löwdin) atomic orbitals, in second variation, and positive where parallel to the atom's spin.", "The dipolar part is summed over the spin density of the run without spin–orbit coupling. It leaves out each atom's field on itself, taking an atom to be all the points that lie nearest to it.", "In its projected form, r²SCAN sees the spin density only along the direction that is being tested, so a tilt of the spins away from that direction has no exchange field.", "The finest k-mesh has 21,600 points. The directions' energies are summed on it by tetrahedra, which have no smearing but converge more slowly with the k-mesh. The density, the spin and orbital moments and the elements' shares have a Gaussian smearing of 0.1 eV. The PAW data and the cutoff, of 627 eV, are the defaults of the DFT code.", "The remaining notes are on the crystal's structure and ground state.", "The crystal lies 87 meV per atom above another structure of this formula, one built by analogy with a form of FeRh₂Zn, in space group Fm-3m."]}, "run_times": {"this_property": ["r²SCAN single point (4 atoms, 800 k-points, spin-polarised): 32 s on 4 vCPUs (Intel Xeon).", "NumPy and SciPy, dipolar sum over the spin density: 2 s on 4 vCPUs (Intel Xeon).", "r²SCAN single point with force-theorem magnetic anisotropy, continued from the converged state, 2 runs (4 atoms, 800 k-points, spin-polarised): 5.0 min (6,400-point k-mesh for the non-self-consistent bands) and 12 min (21,600-point k-mesh for the non-self-consistent bands) on 4 vCPUs (Intel Xeon).", "Together these used 69 vCPU-minutes."]}}